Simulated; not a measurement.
{"formula": "V2Ni5Ru", "space_group": "Pbam", "property": "relaxed structure and formation energy", "method": {"name": "r²SCAN", "program": "dft", "known_error": "On alloys and other crystals with few anions or none in our tests, it missed measured formation enthalpies by 0.05 eV per atom and volumes by 1.5% on average. Its competing phases and elements may have used any of our builds. Put on one zero, their energies agreed within 0.13 meV per atom in nine of ten, but about one magnetic run in fifty ended in another state."}, "notes": ["A learned potential took the relaxation's first steps, and DFT finished it. No distortion of lower symmetry was looked for, except any that an order of spins or orbitals brings, so the crystal may be unstable against one.", "The hull is built from a list of measured and predicted phases of these elements, in the same method. Most of those were relaxed by a learned potential and then loosely by DFT, which in a few left the potential's cell as it was.", "In our tests the cohesive energies of 22 transition metals missed by 0.4 eV per atom on average, and a compound carries its elements' errors in proportion.", "The states at the Fermi level are averaged over about 0.1 eV.", "A label such as Ni1 counts that element's sites, in the structure's order.", "The formation energy is relative to bcc V, ferromagnetic fcc Ni and hcp Ru.", "Our list of phases has no other structure of this formula, so none was compared."], "values": {"formation_energy_eV_per_atom": -0.204, "energy_above_hull_meV_per_atom": 14, "cohesive_energy_eV_per_atom": 5.07, "band_gap_eV": 0.0, "states_at_fermi_level_per_eV_per_atom": 0.41, "unenhanced_sommerfeld_coefficient_mJ_per_K2_per_mol_of_atoms": 0.96, "density_g_per_cm3": 9.11, "volume_Å3_per_atom": 11.31, "magnetic_order": "none", "dimensions_of_bonding": 3, "is_polar": false, "nearest_neighbours_Å": {"V–Ni": 2.47, "Ni–Ni": 2.48, "V–Ru": 2.49}, "neighbours": {"V": "10 Ni at 2.47 to 2.59 Å and 2 Ru at 2.49 Å [cuboctahedron]", "Ni1": "6 Ni (4 at 2.50 and 2 at 2.51 Å), 4 V at 2.53 Å and 2 Ru at 2.55 Å [cuboctahedron]", "Ni2": "6 Ni (4 at 2.48 and 2 at 2.50 Å), 4 V at 2.49 to 2.59 Å and 2 Ru at 2.58 Å [cuboctahedron]", "Ni3": "4 V (2 at 2.47 and 2 at 2.56 Å), 7 Ni (4 at 2.48, 1 at 2.51 and 2 at 2.55 Å) and 1 Ru at 2.56 Å [cuboctahedron]", "Ru": "4 V at 2.49 Å and 8 Ni (2 at 2.55, 2 at 2.56 and 4 at 2.58 Å) [cuboctahedron]"}, "shortest_distances_of_other_pairs_Å": {"V–V": 3.51, "Ru–Ru": 3.51}, "lowest_mixture_of_other_formulas": [{"formula": "VNi3", "space_group": "I4/mmm", "share_of_atoms": 0.833, "formation_energy_eV_per_atom": -0.223, "structure_is_from": "the Materials Project"}, {"formula": "V3Ru5", "space_group": "Pbam", "share_of_atoms": 0.111, "formation_energy_eV_per_atom": -0.29, "structure_is_by_analogy": true}, {"formula": "Ru", "share_of_atoms": 0.056}], "energy_above_that_mixture_meV_per_atom": 14}, "structure": {"cell": {"a": 5.091, "b": 10.136, "c": 3.508}, "sites": [["V", "4g", 0.2418, 0.3755, 0], ["Ni", "2b", 0, 0, 0.5], ["Ni", "4g", 0.2335, 0.1302, 0], ["Ni", "4h", 0.0214, 0.7526, 0.5], ["Ru", "2d", 0, 0.5, 0.5]], "relaxed_in": "r²SCAN", "before_relaxation": {"source": "a calculated one from the Alexandria database", "space_group": "Pbam", "cell": {"a": 5.144, "b": 10.248, "c": 3.549}, "sites": [["V", "4g", 0.2423, 0.3755, 0], ["Ni", "2b", 0, 0, 0.5], ["Ni", "4g", 0.2343, 0.1302, 0], ["Ni", "4h", 0.0204, 0.7524, 0.5], ["Ru", "2d", 0, 0.5, 0.5]]}}, "notes_on_the_results": {"notes": ["Weak moments appear on a coarse mesh of k-points, but not on the finest."]}, "run_times": {"relaxation_and_ground_state": ["The learned potential PET-OMat, first guess at the structure, which DFT may not use (16 atoms): 13 s on 4 vCPUs (AMD EPYC).", "r²SCAN single point, 2 runs (16 atoms): 27 s (252 k-points, light settings) and 60 s (60 k-points, spin-polarised) on 4 vCPUs (Intel Xeon).", "r²SCAN single point, 11 runs: from 21 s (16 atoms, 252 k-points, spin-polarised, light settings) to 2.1 min (16 atoms, 512 k-points, spin-polarised) on 16 vCPUs (Intel Xeon), summing to 8.5 min.", "r²SCAN relaxation (16 atoms, 216 k-points, spin-polarised, 5 steps): 60 s on 16 vCPUs (Intel Xeon).", "r²SCAN single point with band energies (16 atoms, 252 k-points, bands at 240 k-points): 44 s on 16 vCPUs (Intel Xeon).", "Together these used 2.8 vCPU-hours."]}}